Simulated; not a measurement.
{"material": "amorphous SiO₂/largely crystalline HfO₂ with an oxide layer of Ce, at 10.9×10¹⁴ cations/cm²", "family": "thinner and thicker dipole layers between amorphous silica and largely crystalline hafnia", "design": {"dopant": "Ce", "codopant": null, "share": 50, "cations": 12}, "added_cations_1e14_per_cm2": {"Ce": 10.88}, "method": "Learned potentials made this structure. NEP89 quenched the two films, and PET-MAD relaxed them, and then, with every mass set to 25 u, melted the middle of the stack at 5000 K, held it at 3200 K for 4.5 ps, cooled it to 1400 K in 9 ps and then to 100 K, and relaxed it. r²SCAN at 500 eV (PAW, Γ point, dipole correction) then relaxed it for up to 12 steps, towards 0.12 eV/Å. Atoms tagged 0 stayed where the potentials put them, and those tagged 2 moved as one body. The undoped stacks' and crystalline oxides' values were calculated beforehand in the DFT code, with the same PAW files. A threshold shift is the vacuum step of a blank, which is the same stack with a layer of HfO₂, less this stack's. The blank's layer has as many cations as this one. What HSE06 adds to the blank is taken from a blank with eight. No cell was tested for whether bonds still join the silica to the hafnia.", "check_against_measurements": "At this dose the method failed its check. With La, Al and Y, mean shifts from the blank were 0.37 V off, where predicting no shift gives 0.29, though the three came out in the measured order. From the stack with no layer, which wasn't the check's zero, they were 0.20 V off. The measured values were interpolated or scaled from other doses, and the other elements and quantities are unchecked at this one. No measured shift was compared for Ce.", "limits": "There is no silicon channel, gate metal or fixed charge, and the layer was put at the interface by hand. The potentials have no explicit long-range electrostatics. PET-MAD's energies favour large dipoles more than r²SCAN's do, so it probably exaggerates differences between layers. The slab's free faces can set its gap. The melt's height is fixed by an assumed volume for each oxide, which the added thickness mostly repeats.", "note": "This is one small glass. Its step scatters from glass to glass by 0.6 to 1.2 V, depending on the layer, so only the mean of many is a prediction. A state's shares are as the DFT code divides it among the atoms, and another division would give other shares.", "zero_of_the_shifts": "The blank only adds HfO₂ to HfO₂, which should shift nothing, yet its vacuum step lies 0.41 ± 0.05 V from that of the stack with no layer, for an unknown cause. So the zero of these shifts is unsure by about that much, and those from the blank were mostly more negative than the measured ones.", "threshold_shift_of_all_cells_V": {"mean": -0.742, "standard_error": 0.063, "cells": 125, "mean_from_the_stack_with_no_layer": -0.341}, "r2SCAN": {"vacuum_step_hafnia_less_silica_eV": -1.102, "slab_gap_eV": 1.748, "highest_filled_state_shares": {"Si": 0.0, "O": 0.86, "Hf": 0.01, "Ce": 0.12}, "lowest_empty_state_shares": {"Si": 0.0, "O": 0.03, "Hf": 0.0, "Ce": 0.97}, "threshold_shift_V": -0.512, "largest_force_left_eV_per_angstrom": 0.109, "dopants": {"Ce": {"effective_coordination_number": 5.14, "oxygen_bond_angstrom": 2.24, "share_of_its_oxygens_on_Si": 0.3, "share_of_its_oxygens_on_Hf": 0.49}}, "Si_O_Si_bridges": 41, "oxygens_on_one_Si": 14, "O_O_bonds": 0}, "structure_from_the_learned_potentials": {"cell_angstrom": [10.5, 10.5, 31.0], "elements": "Si O Si O O Si Si O Si O O O O Si O Si O O O O Si O Si O O Si Si Si O O O O Si O O Si O O O Si O O O Si O Si O O O O O O O Si Si O O O O O O O Si Si Si O Si O O Si O O Hf Hf Hf Hf Hf O O O Hf Hf O Hf Hf O O O O O O Hf O O O O O O Hf Hf O Hf O O O O O O Hf O O O Hf O Hf O Hf Hf O O O O O Hf O Hf O O O O O Hf Hf O Hf Hf O O O O O O O O Ce O O O Ce O O O Ce O O O O O Ce O O Ce O Ce O Ce Ce O Ce O O O O Ce Ce O O O O Ce", "tags": "111100101001000000000101111000010101001010100010101100110001111111110011222122222111221121121212111112121112121222121121221212121221122121112122111111111111111111111111111111111111", "positions_angstrom": [[7.553, 4.942, 9.147], [4.757, 3.728, 11.622], [1.812, 2.092, 16.497], [1.916, 6.44, 15.227], [0.617, 8.298, 5.904], [5.634, 7.336, 8.585], [6.049, 4.674, 11.669], [6.863, 6.361, 9.035], [2.046, 8.506, 11.817], [8.092, 10.269, 7.981], [0.619, 5.64, 6.04], [4.946, 8.016, 9.869], [3.835, 1.949, 5.414], [0.667, 4.243, 6.87], [4.625, 6.351, 7.759], [8.202, 0.136, 6.386], [4.425, 3.103, 7.656], [7.179, 9.641, 5.574], [0.771, 4.534, 8.469], [8.822, 2.155, 8.615], [4.677, 1.736, 8.494], [6.93, 4.159, 10.402], [8.435, 2.931, 7.248], [1.773, 8.818, 10.226], [5.604, 6.207, 11.555], [3.501, 2.905, 11.062], [3.041, 2.733, 13.906], [1.352, 7.004, 6.5], [7.817, 1.752, 6.263], [5.42, 7.312, 5.413], [9.778, 3.491, 6.548], [9.924, 7.927, 9.618], [3.579, 0.453, 6.057], [8.563, 2.164, 12.435], [2.006, 3.444, 6.437], [4.827, 7.596, 11.439], [9.753, 10.49, 5.906], [1.272, 7.04, 8.134], [9.46, 6.484, 14.452], [5.799, 8.831, 5.979], [9.014, 6.309, 19.771], [2.869, 7.014, 5.952], [0.366, 1.272, 12.815], [7.788, 0.97, 9.029], [6.238, 1.427, 8.818], [0.658, 9.84, 6.402], [0.032, 3.075, 10.762], [2.009, 0.063, 5.847], [9.074, 5.36, 9.432], [0.725, 9.852, 8.011], [7.995, 0.452, 10.535], [2.164, 1.695, 14.896], [3.978, 0.544, 7.635], [3.627, 3.347, 6.26], [9.661, 6.528, 10.412], [8.815, 2.485, 20.571], [5.976, 8.555, 7.572], [4.214, 4.76, 5.661], [7.401, 4.099, 7.771], [8.316, 4.063, 15.504], [0.566, 5.72, 10.836], [3.945, 1.83, 9.937], [10.14, 2.631, 12.31], [0.896, 4.272, 10.07], [7.955, 0.647, 12.158], [3.255, 7.391, 11.822], [0.824, 8.449, 8.971], [10.352, 3.924, 13.229], [4.566, 9.791, 5.496], [4.319, 6.324, 6.156], [2.996, 2.053, 12.362], [2.441, 3.937, 10.426], [6.796, 4.534, 24.056], [9.384, 2.781, 25.154], [4.134, 9.783, 25.147], [2.306, 7.947, 19.863], [9.386, 9.78, 25.152], [8.237, 1.034, 25.58], [5.387, 6.282, 23.571], [2.666, 6.283, 23.767], [1.55, 4.534, 24.058], [5.381, 6.208, 21.48], [8.667, 10.103, 20.721], [8.959, 2.726, 16.912], [9.383, 6.279, 25.153], [5.428, 4.536, 25.53], [1.055, 1.047, 21.844], [8.308, 8.64, 18.207], [0.177, 8.036, 25.52], [3.787, 1.095, 21.58], [5.572, 8.642, 12.416], [1.55, 8.034, 24.05], [6.456, 0.95, 12.727], [8.236, 4.534, 25.582], [1.528, 9.693, 15.893], [0.177, 4.529, 25.528], [5.78, 3.86, 16.318], [1.34, 4.558, 21.947], [2.302, 1.148, 19.991], [5.125, 2.734, 21.435], [6.444, 1.12, 21.851], [6.799, 8.028, 24.052], [6.594, 4.446, 21.898], [2.663, 2.786, 23.77], [2.522, 3.529, 16.64], [5.481, 8.716, 17.398], [3.724, 2.696, 19.771], [0.139, 2.776, 23.572], [7.884, 4.553, 20.134], [7.918, 6.28, 23.76], [6.489, 7.986, 21.885], [5.384, 2.792, 23.571], [6.8, 1.034, 24.052], [2.663, 9.784, 23.759], [10.486, 2.965, 21.512], [5.426, 1.035, 25.519], [7.523, 1.07, 19.933], [7.886, 8.06, 20.159], [8.237, 8.026, 25.58], [6.308, 2.851, 19.767], [7.912, 2.785, 23.765], [2.987, 8.037, 25.577], [8.236, 4.091, 18.219], [4.134, 2.785, 25.157], [9.211, 7.946, 21.766], [1.548, 1.033, 24.053], [10.436, 4.599, 16.845], [2.986, 1.032, 25.578], [0.612, 0.178, 19.523], [0.136, 9.785, 23.566], [5.427, 8.034, 25.523], [10.484, 9.668, 21.325], [2.607, 4.431, 20.207], [2.986, 4.537, 25.587], [4.135, 6.284, 25.156], [10.432, 6.411, 21.303], [5.386, 9.779, 23.564], [4.563, 2.318, 14.326], [5.342, 0.88, 17.45], [2.592, 1.234, 17.693], [0.142, 6.279, 23.573], [1.436, 6.053, 19.805], [0.177, 1.028, 25.526], [7.91, 9.781, 23.77], [7.087, 9.95, 16.734], [6.361, 9.771, 19.801], [4.91, 9.945, 15.126], [4.087, 4.584, 21.537], [3.763, 9.722, 17.125], [1.402, 8.078, 21.901], [10.401, 7.187, 17.103], [2.558, 9.796, 12.66], [10.444, 9.344, 17.637], [2.445, 7.949, 17.892], [6.826, 4.641, 13.065], [2.58, 4.236, 13.749], [8.707, 6.791, 11.658], [3.97, 7.504, 20.92], [4.678, 3.06, 17.695], [0.238, 1.812, 16.647], [7.336, 7.738, 15.365], [4.562, 0.05, 13.273], [9.388, 9.744, 15.828], [7.87, 7.648, 13.44], [3.252, 9.824, 19.678], [6.774, 2.975, 14.424], [0.923, 5.738, 13.561], [0.266, 8.307, 19.764], [4.94, 9.725, 21.331], [0.783, 8.007, 12.691], [1.192, 2.965, 19.888], [7.74, 1.551, 15.645], [8.636, 9.895, 12.936], [1.732, 5.739, 17.155], [0.445, 10.145, 14.18], [8.295, 1.068, 18.092], [6.581, 6.244, 19.911], [3.54, 5.035, 18.538], [9.353, 4.681, 21.588], [8.767, 6.028, 16.561]]}, "structure_after_r2SCAN": {"cell_angstrom": [10.5, 10.5, 31.0], "elements": "Si O Si O O Si Si O Si O O O O Si O Si O O O O Si O Si O O Si Si Si O O O O Si O O Si O O O Si O O O Si O Si O O O O O O O Si Si O O O O O O O Si Si Si O Si O O Si O O Hf Hf Hf Hf Hf O O O Hf Hf O Hf Hf O O O O O O Hf O O O O O O Hf Hf O Hf O O O O O O Hf O O O Hf O Hf O Hf Hf O O O O O Hf O Hf O O O O O Hf Hf O Hf Hf O O O O O O O O Ce O O O Ce O O O Ce O O O O O Ce O O Ce O Ce O Ce Ce O Ce O O O O Ce Ce O O O O Ce", "tags": "111100101001000000000101111000010101001010100010101100110001111111110011222122222111221121121212111112121112121222121121221212121221122121112122111111111111111111111111111111111111", "positions_angstrom": [[7.579, 4.956, 9.129], [4.831, 3.689, 11.632], [1.883, 2.113, 16.427], [1.984, 6.512, 15.094], [0.617, 8.298, 5.904], [5.634, 7.336, 8.585], [6.08, 4.702, 11.639], [6.863, 6.361, 9.035], [2.052, 8.549, 11.774], [8.092, 10.269, 7.981], [0.619, 5.64, 6.04], [4.933, 8.044, 9.849], [3.835, 1.949, 5.414], [0.667, 4.243, 6.87], [4.625, 6.351, 7.759], [8.202, 0.136, 6.386], [4.425, 3.103, 7.656], [7.179, 9.641, 5.574], [0.771, 4.534, 8.469], [8.822, 2.155, 8.615], [4.677, 1.736, 8.494], [6.983, 4.176, 10.397], [8.435, 2.931, 7.248], [1.802, 8.845, 10.188], [5.531, 6.19, 11.479], [3.543, 2.931, 11.048], [3.078, 2.755, 13.862], [1.352, 7.004, 6.5], [7.817, 1.752, 6.263], [5.42, 7.312, 5.413], [9.778, 3.491, 6.548], [9.937, 7.952, 9.619], [3.579, 0.453, 6.057], [8.592, 2.194, 12.362], [2.006, 3.444, 6.437], [4.808, 7.604, 11.411], [9.753, 10.49, 5.906], [1.272, 7.04, 8.134], [9.517, 6.579, 14.406], [5.799, 8.831, 5.979], [9.125, 6.37, 19.64], [2.869, 7.014, 5.952], [0.404, 1.328, 12.777], [7.788, 0.97, 9.029], [6.238, 1.427, 8.818], [0.658, 9.84, 6.402], [0.079, 3.108, 10.735], [2.009, 0.063, 5.847], [9.1, 5.396, 9.37], [0.725, 9.852, 8.011], [8.012, 0.426, 10.518], [2.218, 1.698, 14.837], [3.978, 0.544, 7.635], [3.627, 3.347, 6.26], [9.678, 6.537, 10.378], [8.924, 2.539, 20.464], [5.976, 8.555, 7.572], [4.214, 4.76, 5.661], [7.401, 4.099, 7.771], [8.366, 4.161, 15.437], [0.597, 5.751, 10.804], [3.942, 1.834, 9.932], [10.164, 2.671, 12.271], [0.949, 4.3, 10.058], [7.979, 0.679, 12.123], [3.238, 7.417, 11.814], [0.833, 8.457, 8.956], [10.342, 3.963, 13.194], [4.566, 9.791, 5.496], [4.319, 6.324, 6.156], [3.021, 2.065, 12.328], [2.5, 3.992, 10.428], [6.911, 4.597, 23.919], [9.498, 2.844, 25.018], [4.248, 9.846, 25.011], [2.428, 7.991, 19.752], [9.5, 9.843, 25.015], [8.351, 1.097, 25.443], [5.502, 6.344, 23.435], [2.78, 6.346, 23.63], [1.664, 4.597, 23.922], [5.494, 6.264, 21.346], [8.79, 10.151, 20.578], [9.048, 2.802, 16.796], [9.497, 6.342, 25.017], [5.542, 4.599, 25.394], [1.178, 1.108, 21.716], [8.402, 8.689, 18.087], [0.292, 8.098, 25.384], [3.909, 1.143, 21.453], [5.564, 8.65, 12.379], [1.664, 8.097, 23.914], [6.481, 1.0, 12.67], [8.35, 4.597, 25.446], [1.623, 9.744, 15.842], [0.291, 4.592, 25.392], [5.845, 3.95, 16.204], [1.456, 4.615, 21.811], [2.41, 1.194, 19.877], [5.238, 2.791, 21.307], [6.561, 1.18, 21.712], [6.913, 8.091, 23.916], [6.708, 4.504, 21.762], [2.777, 2.848, 23.634], [2.573, 3.562, 16.561], [5.542, 8.746, 17.298], [3.829, 2.752, 19.662], [0.253, 2.839, 23.436], [7.992, 4.607, 20.028], [8.032, 6.342, 23.624], [6.61, 8.042, 21.74], [5.498, 2.854, 23.434], [6.914, 1.096, 23.916], [2.777, 9.847, 23.622], [10.6, 3.019, 21.381], [5.54, 1.098, 25.383], [7.644, 1.133, 19.812], [8.0, 8.114, 20.042], [8.351, 8.089, 25.443], [6.409, 2.903, 19.636], [8.027, 2.848, 23.629], [3.101, 8.1, 25.441], [8.323, 4.14, 18.119], [4.248, 2.848, 25.02], [9.335, 8.002, 21.635], [1.662, 1.096, 23.916], [10.504, 4.657, 16.754], [3.101, 1.095, 25.442], [0.719, 0.24, 19.405], [0.25, 9.848, 23.43], [5.542, 8.097, 25.387], [10.599, 9.727, 21.208], [2.713, 4.48, 20.087], [3.1, 4.6, 25.451], [4.249, 6.347, 25.02], [10.545, 6.462, 21.172], [5.5, 9.842, 23.427], [4.594, 2.338, 14.292], [5.454, 0.926, 17.326], [2.683, 1.264, 17.606], [0.257, 6.342, 23.437], [1.547, 6.103, 19.669], [0.291, 1.091, 25.39], [8.024, 9.844, 23.634], [7.136, 10.021, 16.627], [6.469, 9.849, 19.659], [5.008, 9.993, 15.04], [4.205, 4.647, 21.398], [3.815, 9.734, 16.989], [1.524, 8.138, 21.766], [10.528, 7.262, 17.025], [2.571, 9.842, 12.605], [10.535, 9.412, 17.552], [2.592, 7.971, 17.782], [6.875, 4.743, 13.023], [2.577, 4.241, 13.696], [8.722, 6.751, 11.629], [4.089, 7.563, 20.809], [4.755, 3.093, 17.578], [0.312, 1.846, 16.577], [7.38, 7.768, 15.328], [4.594, 0.098, 13.188], [9.475, 9.779, 15.69], [7.92, 7.681, 13.408], [3.341, 9.861, 19.57], [6.813, 3.057, 14.368], [0.934, 5.788, 13.472], [0.397, 8.371, 19.638], [5.059, 9.78, 21.2], [0.766, 8.085, 12.63], [1.302, 3.02, 19.756], [7.849, 1.618, 15.525], [8.645, 9.932, 12.912], [1.853, 5.801, 17.042], [0.472, 10.161, 14.11], [8.392, 1.124, 17.966], [6.686, 6.29, 19.768], [3.629, 5.088, 18.408], [9.474, 4.736, 21.454], [8.838, 6.107, 16.544]]}, "run_times": ["melt and quench of 2 cells with the learned potential PET-MAD, 64 runs (180 atoms): 2,544 to 5,465 s each on 4 vCPUs (AMD EPYC, Intel Xeon).", "r²SCAN relaxation, 127 runs (180 atoms): 558 to 12,392 s each on 16 vCPUs (AMD EPYC, Intel Xeon).", "HSE06 single point, 4 runs (180 atoms): 775 to 987 s each on 16 vCPUs (AMD EPYC, Intel Xeon)."]}